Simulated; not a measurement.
{"formula": "SrPd6Si6", "space_group": "Ibam", "property": "optical response and colour of a metal", "method": {"name": "r²SCAN", "program": "dft", "known_error": "In our tests on 21 metals, its reflectance near 633 nm missed the measured one by 4 percentage points in the median, but by 19 to 28 in copper, TiN and AuAl₂, and in an earlier test by 38 in VN."}, "notes": ["The spectrum is that of independent particles, without local fields or spin–orbit coupling. The free electrons' damping isn't calculated, but taken as 0.1 eV. The transitions between bands are smeared by 0.1 eV, and their lifetimes, which would smooth peaks and dips, are left out.", "A reflectance is a flat surface's at normal incidence, and the colour is that of its mirror reflection in daylight. They and ε are means over polarisations. The film is free-standing and has that mean ε, and the sunlight is AM1.5G. The sphere is far smaller than the wavelength, and a value for a range is a mean over photon energy.", "The lowest plasmon is taken as the first energy at which ε₁ rises through zero with an ε₂ under 2, or under 5 if that zero is sharp. The strongest peak of energy loss can lie far higher. Over 8 eV ε₁ often grazes zero, so the plasmon can be many eV wide, and another zero could have counted. Its energy hasn't been tested against measurement."], "structure": {"cell": {"a": 8.042, "b": 8.309, "c": 12.19}, "sites": [["Sr", "4a", 0, 0, 0.25], ["Pd", "8j", 0.1819, 0.0332, 0], ["Pd", "16k", 0.1382, 0.3584, 0.3193], ["Si", "8j", 0.0653, 0.7648, 0], ["Si", "16k", 0.1634, 0.3427, 0.117]], "relaxed_in": "r²SCAN", "starting_structure": "a calculated one from the Materials Project"}, "values": {"unscreened_plasma_energy_of_free_electrons_eV": 3.02, "least_unscreened_plasma_energy_over_polarisations_eV": 2.81, "polarisation_of_plasmon_and_onset": "along b", "lowest_plasmon_eV": 17.29, "interband_onset_eV": null, "reflectance_percent": {"450 nm": 50, "550 nm": 51, "633 nm": 52, "650 nm": 52}, "permittivity_at_633_nm": {"ε1": 1.6, "ε2": 19}, "interband_ε2": {"0.5 eV": 34, "0.75 eV": 35, "1 eV": 40, "1.25 eV": 30, "1.5 eV": 25, "2 eV": 19, "3 eV": 12, "5 eV": 8.2}, "colour_CIELAB": {"L*": 77, "a*": 0, "b*": 2, "C*": 2}, "sunlight_absorbed_by_an_opaque_piece_percent": 45, "daylight_through_a_10_nm_film_percent": 25, "width_of_hyperbolic_range_eV": 0.0, "absorption_of_a_small_sphere_in_water_um2_per_um3": {"400 to 700 nm": 16, "700 to 1350 nm": 5.0}, "mean_interband_ε2_from_800_to_2500_nm": 33}, "ground_state": {"method": "r²SCAN", "program": "dft", "energy_above_hull_meV_per_atom": 0, "magnetic_order": "none"}, "notes_on_the_results": {"notes": ["The free electrons' plasma energy is 3.02 eV (2.8 along a, 3.3 along b and 2.9 along c). The plasmon is given for light polarised along b, where the crystal conducts best. That polarisation's ε₁ first rises through zero at 0.69 eV, but with an ε₂ of 41 that is too damped to count as a plasmon. The lowest zero that is sharp, or has little loss, is the plasmon at 17.29 eV.", "For light polarised along b, the ε₂ of the transitions between bands is already over 1 at 0.3 eV, the lowest energy that is looked at, so no onset is given. A clear window, in which it stays under 1 just above the plasmon, is looked for only where the plasmon lies under 5 eV.", "At 633 nm, by axis, ε is −2.8 + 20i along a, 1.8 + 19i along b and 5.8 + 18i along c. Depending on the polarisation, it reflects 56% along a, 51% along b and 48% along c, a contrast of 8 points.", "The absorption of a small sphere of it in water has no strong, clear peak between 0.5 and 5 eV, but rises to 53 μm² per μm³ by 5 eV. The sphere's plasmon needs ε₁ near −3.5 and a small ε₂.", "From 4.91 eV to 6.57 eV, ε₁ is negative for one polarisation and positive for another, and that is the widest of several such stretches. But to count as hyperbolic it has to be larger in size than ε₂ in both, and no such range is 0.05 eV wide. Within that stretch it comes nearest at 5.68 eV, where ε is 0.69 + 7.1i along a, −0.86 + 8.0i along b and 0.08 + 7.4i along c."]}, "run_times": {"this_property": ["r²SCAN single point with independent-particle optics (26 atoms, 144 k-points, 36-point k-mesh for the optics, 336 bands, k·p interpolation between the k-points): 65 s on 16 vCPUs (AMD EPYC)."]}}